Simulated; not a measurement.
{"formula": "TiCoB", "space_group": "P-62m", "property": "optical response and colour of a metal", "method": {"name": "r²SCAN", "program": "dft", "known_error": "In our tests on 21 metals, its reflectance near 633 nm missed the measured one by 4 percentage points in the median, but by 19 to 28 in copper, TiN and AuAl₂, and in an earlier test by 38 in VN."}, "notes": ["The spectrum is that of independent particles, without local fields or spin–orbit coupling. The free electrons' damping isn't calculated, but taken as 0.1 eV. The transitions between bands are smeared by 0.1 eV, and their lifetimes, which would smooth peaks and dips, are left out.", "A reflectance is a flat surface's at normal incidence, and the colour is that of its mirror reflection in daylight. They and ε are means over polarisations. The film is free-standing and has that mean ε, and the sunlight is AM1.5G. The sphere is far smaller than the wavelength, and a value for a range is a mean over photon energy. The dip is the lowest clear local minimum from 390 to 750 nm, and its place is only rough.", "The lowest plasmon is taken as the first energy at which ε₁ rises through zero with an ε₂ under 2, or under 5 if that zero is sharp. The strongest peak of energy loss can lie far higher. Over 8 eV ε₁ often grazes zero, so the plasmon can be many eV wide, and another zero could have counted. Its energy hasn't been tested against measurement.", "The remaining notes are on the crystal's structure and ground state.", "r²SCAN puts the magnetic metals Cr, Fe and Co too low in energy beside many of their compounds, so one that has been made can seem unstable, most of all where that element is among its competing phases."], "caution": "Some of these results are doubtful; see the notes after them.", "values": {"unscreened_plasma_energy_of_free_electrons_eV": 3.66, "least_unscreened_plasma_energy_over_polarisations_eV": 1.11, "polarisation_of_plasmon_and_onset": "along c", "lowest_plasmon_eV": 13.88, "interband_onset_eV": null, "reflectance_percent": {"450 nm": 56, "550 nm": 54, "633 nm": 52, "650 nm": 52}, "permittivity_at_633_nm": {"ε1": 11, "ε2": 24}, "dip_in_reflectance": {"wavelength_nm": 630, "reflectance_percent": 52}, "interband_ε2": {"0.5 eV": 33, "0.75 eV": 32, "1 eV": 30, "1.25 eV": 25, "1.5 eV": 27, "2 eV": 24, "3 eV": 24, "5 eV": 9.4}, "colour_CIELAB": {"L*": 78, "a*": -1, "b*": -1, "C*": 2}, "sunlight_absorbed_by_an_opaque_piece_percent": 42, "daylight_through_a_10_nm_film_percent": 16, "width_of_hyperbolic_range_eV": 0.35, "absorption_of_a_small_sphere_in_water_um2_per_um3": {"400 to 700 nm": 9.5, "700 to 1350 nm": 4.0}, "mean_interband_ε2_from_800_to_2500_nm": 29}, "structure": {"cell": {"a": 5.777, "c": 3.148}, "sites": [["Ti", "3f", 0.4162, 0, 0], ["Co", "3g", 0.7588, 0, 0.5], ["B", "1a", 0, 0, 0], ["B", "2d", "1/3", "2/3", 0.5]], "relaxed_in": "r²SCAN", "starting_structure": "a calculated one from the Open Quantum Materials Database"}, "ground_state": {"method": "r²SCAN", "program": "dft", "energy_above_hull_meV_per_atom": 17, "magnetic_order": "none"}, "notes_on_the_results": {"notes": ["The free electrons' plasma energy is 3.66 eV (1.1 across c and 6.1 along c). The plasmon is given for light polarised along c, where the crystal conducts best. That polarisation's ε₁ first rises through zero at 1.73 eV, but with an ε₂ of 12 that is too damped to count as a plasmon. The lowest zero that is sharp, or has little loss, is the plasmon at 13.88 eV.", "Up to 8 eV, the mean ε₂ of the transitions between bands has a local peak of 37 at 0.6 eV. For light polarised along c, the ε₂ of the transitions between bands is already over 1 at 0.3 eV, the lowest energy that is looked at, so no onset is given. A clear window, in which it stays under 1 just above the plasmon, is looked for only where the plasmon lies under 5 eV.", "At 633 nm, by axis, ε is 13 + 29i across c and 5.5 + 15i along c. Depending on the polarisation, it reflects 55% across c and 44% along c, a contrast of 11 points.", "The absorption of a small sphere of it in water has no strong, clear peak between 0.5 and 5 eV, but rises to 54 μm² per μm³ by 5 eV. The sphere's plasmon needs ε₁ near −3.5 and a small ε₂.", "From 0.3 eV, the lowest energy that is looked at, to 0.65 eV the crystal is hyperbolic: ε₁ is negative for one polarisation and positive for another, and in both larger in size than ε₂. The loss matters least at 0.32 eV, where ε is 50 + 20i across c and −281 + 130i along c. Its upper end is set by the negative ε₁, and just beyond it ε is −54 + 54i along c.", "Its free electrons move almost only along one direction. Such a metal often opens a gap by a Peierls distortion, which needs a larger cell or less symmetry than the relaxation allows."]}, "run_times": {"this_property": ["r²SCAN single point with independent-particle optics (9 atoms, 896 k-points, 112 bands, k·p interpolation between the k-points): 95 s on 4 vCPUs (AMD EPYC)."]}}